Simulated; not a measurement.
{"material": "V₂Ga₅ on Ge(001)", "family": "metallic compounds on silicon and germanium", "design": {"semiconductor": "Ge", "face": "(001)", "contact": "V2Ga5"}, "name": "V₂Ga₅ on Ge(001)", "semiconductor": "Ge", "semiconductor_face": "(001)", "contact": "V2Ga5", "contact_structure": "relaxed from COD 9008112", "contact_space_group": "P4/mbm", "spin": "none, so any magnetic order is left out", "terminating_element": null, "segregated_element": null, "method": "Periodic cells of alternating semiconductor and contact, each with two interfaces and its own orientation of the contact, which takes the strain. The learned potential PET-MAD chose each cell's endings and arrangement. Our DFT code then relaxed all but the semiconductor's middle in r²SCAN (PAW, 480 eV). A barrier joins r²SCAN's Fermi level to the bulk's HSE06 band edges through the electrostatic potential in that middle, with spin–orbit coupling in the valence edge. It and the interface energy are means of the cell's two interfaces. The interface energy is against the bulk semiconductor and the strained contact, whose strain energy is the learned potential's, at the chemical potentials given, which are in the middle of any range that is left free, and against the pure element for any added atoms. That with no reservoir has each cell at the potentials that favour it least, of those that the two crystals allow. A relaxation has settled once its forces are under 0.12 eV/Å and the next step promises under 0.03 eV, or once they are under 0.35 eV/Å and two steps have gained under 0.03 eV.", "check_against_measurements": {"summary": "This method failed its comparison with measurements on such contacts. Against published barriers of 12 compound contacts on Si and Ge, half of them sputtered nitrides and most with one reading, it was 0.30 eV off (root mean square). The difference between two contacts was 0.36 eV off, which is worse than the 0.26 eV of predicting none, and had the right sign in only 7 of 18 pairs that differ by 0.2 eV or more. Three of the nitrides, including the worst miss, had an amorphous layer at the interface, which the calculation lacks, but it fails without them too. SiGe and interface energies are unchecked. So these values are this method's, and aren't known to be a real contact's.", "properties": {}}, "known_limit": "In the comparison with measurements, six of the seven contacts on Ge whose electron barriers were calculated under 0.35 eV measure 0.49 to 0.60 eV. So a low calculated electron barrier on Ge, or a high one for holes, is probably not a real contact's.", "notes": ["every interface is clean and at 0 K; the search lets the outer 3 to 4 Å of each crystal mix, which for a reactive metal can take up most or all of the contact, as that may be only 11 Å thick", "the search is short and can miss the lowest arrangement, and the barriers have no image lowering or band bending", "the k-mesh is shifted to leave out the zone's centre, so states at a band's very edge aren't sampled; a negative barrier means that the Fermi level lies in the band, and its size is rough", "VASP supplied the band edges' small steps from the k-mesh to the true extrema, and the spin–orbit shift"], "electron_barrier_eV": 0.57, "hole_barrier_eV": 0.09, "hse06_band_gap_eV": 0.65, "interface_energy_J_per_m2": 0.98, "interface_energy_with_no_reservoir_J_per_m2": 1.08, "values_are": "means over the cells", "cells_without_a_result": 0, "barrier_standard_error_eV": 0.1, "barrier_standard_error_is": "from the 0.14 eV by which such a contact's cells usually scatter", "chemical_potentials_against_the_elements_eV": {"Ge": 0.0, "V": -0.47, "Ga": -0.19}, "cells": [{"contact_face": "(110)", "contact_strains_percent": [0.8, -4.4], "area_angstrom2": 96.6, "formula": "Ga84Ge96V30", "electron_barrier_eV": 0.58, "hole_barrier_eV": 0.07, "interface_energy_J_per_m2": 1.05, "k_mesh": [4, 2, 1], "largest_force_eV_per_angstrom": 0.084, "relaxation_settled": true, "thickest_mixed_layer_angstrom": 0.0, "contact_atoms": 114, "contact_atoms_over_3.6_angstrom_from_the_semiconductors": 84, "structure_from_the_learned_potential": {"lattice_angstrom": [[8.027, 0.0, 0.0], [0.0, 12.04, 0.0], [-2.67, -1.485, 40.96]], "species": ["Ga", "Ga", "Ga", "Ga", "Ga", "Ga", "V", "V", "V", "Ga", "V", "V", "Ga", "V", "Ga", "Ga", "Ga", "Ga", "Ga", "Ga", "Ga", "Ga", "Ga", "Ga", "Ge", "Ge", "Ge", "Ge", "Ge", "Ge", "Ge", "Ge", "Ge", "Ge", "Ge", "Ge", "Ge", "Ge", "Ge", "Ge", "Ge", "Ge", "Ge", "Ge", "Ge", "Ge", "Ge", "Ge", "Ge", "Ge", "Ge", "Ge", "Ge", "Ge", "Ge", "Ge", "Ge", "Ge", "Ge", "Ge", "Ge", "Ge", "Ge", "Ge", "Ge", "Ge", "Ge", "Ge", "Ge", "Ge", "Ge", "Ge", "Ge", "Ge", "Ge", "Ge", "Ge", "Ge", "Ge", "Ge", "Ge", "Ge", "Ge", "Ge", "Ge", "Ge", "Ge", "Ge", "Ge", "Ge", "Ge", "Ge", "Ge", "Ge", "Ge", "Ge", "Ge", "Ge", "Ge", "Ge", "Ge", "Ge", "Ge", "Ge", "Ge", "Ge", "Ge", "Ge", "Ge", "Ge", "Ge", "Ge", "Ge", "Ge", "Ge", "Ge", "Ge", "Ge", "Ge", "Ge", "Ga", "Ga", "Ga", "Ga", "Ga", "Ga", "Ga", "Ga", "Ga", "Ga", "Ga", "V", "V", "V", "Ga", "V", "V", "V", "Ga", "Ga", "Ga", "Ga", "Ga", "Ga", "Ga", "Ga", "Ga", "Ga", "Ga", "Ga", "Ga", "Ga", "Ga", "V", "V", "V", "Ga", "Ga", "Ga", "V", "V", "V", "Ga", "Ga", "Ga", "Ga", "Ga", "Ga", "Ga", "Ga", "Ga", "Ga", "Ga", "Ga", "V", "V", "V", "V", "V", "V", "Ga", "Ga", "Ga", "Ga", "Ga", "Ga", "Ga", "Ga", "Ga", "Ga", "Ga", "Ga", "Ga", "Ga", "Ga", "V", "V", "V", "Ga", "Ga", "Ga", "V", "V", "V", "Ga", "Ga", "Ga", "Ga", "Ga", "Ga"], "cartesian_positions_angstrom": [[6.032, 8.113, -15.809], [6.03, 5.405, -15.789], [3.36, 5.41, -15.758], [0.675, 5.41, -15.758], [3.355, 8.166, -15.724], [0.682, 8.167, -15.723], [4.702, 0.723, -15.678], [7.352, 0.723, -15.676], [2.013, 0.736, -15.626], [6.029, 11.211, -14.029], [2.017, 6.772, -13.929], [7.391, 6.761, -13.918], [6.032, 2.209, -13.965], [4.665, 6.762, -13.914], [3.36, 11.306, -13.912], [0.673, 11.312, -13.902], [0.64, 2.06, -13.734], [3.399, 2.057, -13.73], [6.03, 8.848, -13.259], [0.725, 4.506, -13.238], [3.301, 4.505, -13.236], [6.028, 4.598, -13.219], [3.356, 8.803, -12.95], [0.672, 8.796, -12.944], [4.081, 6.279, -11.526], [7.978, 6.277, -11.528], [0.101, 1.243, -11.388], [3.931, 1.242, -11.385], [0.126, 10.652, -11.241], [3.909, 10.655, -11.239], [2.015, 6.09, -10.133], [6.029, 1.835, -10.1], [6.03, 10.112, -10.009], [6.029, 6.006, -9.989], [2.014, 1.863, -9.929], [2.017, 10.188, -9.744], [2.013, 4.016, -8.694], [6.026, 3.92, -8.665], [6.027, 8.047, -8.595], [2.013, 8.031, -8.57], [6.029, 12.036, -8.459], [2.014, 0.071, -8.285], [8.038, 4.003, -7.2], [4.012, 4.004, -7.201], [4.023, 8.034, -7.138], [8.029, 8.034, -7.138], [4.058, 0.012, -7.0], [7.995, 0.01, -6.999], [4.02, 2.049, -5.67], [4.022, 6.008, -5.719], [4.019, 10.013, -5.661], [-0.004, 2.048, -5.67], [-0.006, 6.008, -5.718], [-0.004, 10.012, -5.66], [6.02, 10.033, -4.257], [6.02, 2.007, -4.257], [6.02, 6.02, -4.257], [2.007, 10.033, -4.257], [2.007, 2.007, -4.257], [2.007, 6.02, -4.257], [6.02, 12.04, -2.838], [6.02, 4.013, -2.838], [6.02, 8.027, -2.838], [2.007, 12.04, -2.838], [2.007, 4.013, -2.838], [2.007, 8.027, -2.838], [0.0, 8.027, -1.419], [0.0, 0.0, -1.419], [0.0, 4.013, -1.419], [4.013, 8.027, -1.419], [4.013, 0.0, -1.419], [4.013, 4.013, -1.419], [0.0, 10.033, 0.0], [0.0, 2.007, 0.0], [0.0, 6.02, 0.0], [4.013, 10.033, 0.0], [4.013, 2.007, 0.0], [4.013, 6.02, 0.0], [2.007, 6.02, 1.419], [2.007, 10.033, 1.419], [2.007, 2.007, 1.419], [6.02, 6.02, 1.419], [6.02, 10.033, 1.419], [6.02, 2.007, 1.419], [2.007, 8.027, 2.838], [2.007, 12.04, 2.838], [2.007, 4.013, 2.838], [6.02, 8.027, 2.838], [6.02, 12.04, 2.838], [6.02, 4.013, 2.838], [4.013, 4.013, 4.257], [4.013, 8.027, 4.257], [4.013, 0.0, 4.257], [8.027, 4.013, 4.257], [8.027, 8.027, 4.257], [8.027, 0.0, 4.257], [4.048, 6.016, 5.612], [4.013, 10.026, 5.705], [4.004, 2.02, 5.748], [7.987, 6.016, 5.611], [8.02, 10.026, 5.705], [8.031, 2.02, 5.748], [2.003, 5.954, 6.887], [6.018, 6.028, 7.062], [2.002, 10.038, 7.143], [6.016, 10.021, 7.168], [6.016, 2.098, 7.218], [2.003, 2.003, 7.249], [2.0, 7.882, 8.332], [6.01, 0.024, 8.56], [2.001, 4.144, 8.508], [6.016, 7.959, 8.596], [1.996, 11.98, 8.701], [6.016, 4.171, 8.676], [3.894, 7.406, 9.822], [0.108, 7.408, 9.826], [3.917, 4.769, 9.959], [0.086, 4.771, 9.965], [4.057, 11.785, 10.101], [7.957, 11.79, 10.102], [3.348, 9.273, 11.508], [0.665, 9.271, 11.514], [6.022, 1.411, 11.78], [6.018, 9.211, 11.84], [3.293, 1.513, 11.808], [0.726, 1.509, 11.81], [3.39, 3.957, 12.309], [0.634, 3.956, 12.312], [3.345, 6.735, 12.469], [0.663, 6.734, 12.472], [6.025, 3.798, 12.537], [4.656, 11.301, 12.494], [7.383, 11.298, 12.496], [2.009, 11.288, 12.506], [6.018, 6.841, 12.597], [2.01, 5.282, 14.202], [4.698, 5.296, 14.248], [7.345, 5.295, 14.25], [0.677, 9.894, 14.301], [3.351, 9.896, 14.301], [0.663, 0.612, 14.333], [3.351, 0.612, 14.332], [6.02, 0.618, 14.36], [6.028, 9.95, 14.388], [6.025, 7.423, 15.163], [3.353, 7.41, 15.107], [0.67, 7.409, 15.109], [6.028, 3.15, 15.128], [3.356, 3.163, 15.045], [0.673, 3.163, 15.045], [6.025, 5.281, 16.568], [3.347, 5.278, 16.551], [0.676, 5.277, 16.552], [4.675, 1.429, 16.578], [2.008, 1.434, 16.544], [7.368, 1.429, 16.58], [6.025, 11.306, 16.611], [3.341, 11.296, 16.588], [0.681, 11.296, 16.589], [4.68, 9.137, 16.603], [2.009, 9.128, 16.58], [7.366, 9.137, 16.605], [6.025, 3.151, 18.042], [3.346, 3.151, 18.026], [0.677, 3.15, 18.03], [6.027, 7.406, 18.063], [3.35, 7.403, 18.049], [0.677, 7.403, 18.052], [6.031, 9.917, 18.849], [3.353, 9.915, 18.84], [0.68, 9.915, 18.843], [6.034, 0.657, 18.85], [3.356, 0.651, 18.834], [0.684, 0.653, 18.838], [4.686, 5.274, 18.862], [2.01, 5.273, 18.854], [7.363, 5.273, 18.868], [4.69, 11.301, 20.671], [2.013, 11.302, 20.664], [7.366, 11.302, 20.678], [6.034, 3.886, 20.699], [3.356, 3.881, 20.683], [0.68, 3.884, 20.693], [6.029, 6.661, 20.694], [3.35, 6.66, 20.685], [0.675, 6.662, 20.69], [6.033, 1.389, 21.493], [3.355, 1.388, 21.481], [0.677, 1.389, 21.489], [6.036, 9.172, 21.488], [3.358, 9.168, 21.474], [0.682, 9.172, 21.486], [6.036, 11.309, 22.98], [3.356, 11.303, 22.962], [0.678, 11.31, 22.978], [4.696, 7.436, 22.93], [2.009, 7.436, 22.93], [7.366, 7.445, 22.952], [6.039, 5.276, 22.947], [3.355, 5.268, 22.923], [0.672, 5.276, 22.943], [4.7, 3.104, 22.953], [2.006, 3.104, 22.953], [7.367, 3.099, 22.988], [6.029, 9.17, 24.41], [3.357, 9.156, 24.357], [0.684, 9.17, 24.406], [6.03, 1.373, 24.499], [3.359, 1.385, 24.409], [0.687, 1.373, 24.499]]}, "structure_relaxed_in_r2scan": {"lattice_angstrom": [[8.027, 0.0, 0.0], [0.0, 12.04, 0.0], [-2.677, -1.525, 40.963]], "species": ["Ga", "Ga", "Ga", "Ga", "Ga", "Ga", "V", "V", "V", "Ga", "V", "V", "Ga", "V", "Ga", "Ga", "Ga", "Ga", "Ga", "Ga", "Ga", "Ga", "Ga", "Ga", "Ge", "Ge", "Ge", "Ge", "Ge", "Ge", "Ge", "Ge", "Ge", "Ge", "Ge", "Ge", "Ge", "Ge", "Ge", "Ge", "Ge", "Ge", "Ge", "Ge", "Ge", "Ge", "Ge", "Ge", "Ge", "Ge", "Ge", "Ge", "Ge", "Ge", "Ge", "Ge", "Ge", "Ge", "Ge", "Ge", "Ge", "Ge", "Ge", "Ge", "Ge", "Ge", "Ge", "Ge", "Ge", "Ge", "Ge", "Ge", "Ge", "Ge", "Ge", "Ge", "Ge", "Ge", "Ge", "Ge", "Ge", "Ge", "Ge", "Ge", "Ge", "Ge", "Ge", "Ge", "Ge", "Ge", "Ge", "Ge", "Ge", "Ge", "Ge", "Ge", "Ge", "Ge", "Ge", "Ge", "Ge", "Ge", "Ge", "Ge", "Ge", "Ge", "Ge", "Ge", "Ge", "Ge", "Ge", "Ge", "Ge", "Ge", "Ge", "Ge", "Ge", "Ge", "Ge", "Ge", "Ga", "Ga", "Ga", "Ga", "Ga", "Ga", "Ga", "Ga", "Ga", "Ga", "Ga", "V", "V", "V", "Ga", "V", "V", "V", "Ga", "Ga", "Ga", "Ga", "Ga", "Ga", "Ga", "Ga", "Ga", "Ga", "Ga", "Ga", "Ga", "Ga", "Ga", "V", "V", "V", "Ga", "Ga", "Ga", "V", "V", "V", "Ga", "Ga", "Ga", "Ga", "Ga", "Ga", "Ga", "Ga", "Ga", "Ga", "Ga", "Ga", "V", "V", "V", "V", "V", "V", "Ga", "Ga", "Ga", "Ga", "Ga", "Ga", "Ga", "Ga", "Ga", "Ga", "Ga", "Ga", "Ga", "Ga", "Ga", "V", "V", "V", "Ga", "Ga", "Ga", "V", "V", "V", "Ga", "Ga", "Ga", "Ga", "Ga", "Ga"], "cartesian_positions_angstrom": [[6.025, 8.159, -15.807], [6.025, 5.436, -15.787], [3.36, 5.414, -15.714], [0.667, 5.414, -15.714], [3.349, 8.232, -15.684], [0.678, 8.232, -15.683], [4.69, 0.742, -15.678], [7.365, 0.741, -15.677], [2.014, 0.77, -15.627], [6.026, 11.256, -14.054], [2.014, 6.789, -13.916], [7.34, 6.817, -13.905], [6.027, 2.206, -13.954], [4.713, 6.816, -13.907], [3.342, 11.239, -14.021], [0.687, 11.238, -14.021], [0.634, 2.025, -13.712], [3.393, 2.025, -13.712], [6.026, 8.923, -13.248], [0.743, 4.484, -13.251], [3.285, 4.483, -13.251], [6.026, 4.593, -13.23], [3.354, 8.832, -12.946], [0.672, 8.833, -12.948], [4.062, 6.206, -11.538], [7.979, 6.206, -11.538], [0.103, 1.27, -11.361], [3.915, 1.269, -11.361], [0.105, 10.694, -11.218], [3.912, 10.694, -11.217], [2.007, 6.074, -10.113], [6.022, 1.85, -10.094], [6.022, 10.092, -9.988], [6.02, 5.951, -10.008], [2.009, 1.872, -9.899], [2.008, 10.176, -9.747], [2.008, 4.021, -8.657], [6.021, 3.915, -8.63], [6.021, 8.005, -8.613], [2.007, 8.023, -8.566], [6.022, 12.038, -8.469], [2.008, 0.06, -8.281], [8.034, 3.992, -7.183], [4.008, 3.992, -7.182], [4.023, 8.03, -7.142], [8.019, 8.03, -7.142], [4.055, 0.004, -7.003], [7.987, 0.005, -7.003], [4.018, 2.04, -5.666], [4.022, 6.006, -5.72], [4.022, 10.006, -5.666], [-0.004, 2.04, -5.667], [-0.008, 6.006, -5.72], [-0.008, 10.006, -5.666], [6.02, 10.033, -4.257], [6.02, 2.007, -4.257], [6.02, 6.02, -4.257], [2.007, 10.033, -4.257], [2.007, 2.007, -4.257], [2.007, 6.02, -4.257], [6.02, 12.04, -2.838], [6.02, 4.013, -2.838], [6.02, 8.027, -2.838], [2.007, 12.04, -2.838], [2.007, 4.013, -2.838], [2.007, 8.027, -2.838], [0.0, 8.027, -1.419], [0.0, 0.0, -1.419], [0.0, 4.013, -1.419], [4.013, 8.027, -1.419], [4.013, 0.0, -1.419], [4.013, 4.013, -1.419], [0.0, 10.033, 0.0], [0.0, 2.007, 0.0], [0.0, 6.02, 0.0], [4.013, 10.033, 0.0], [4.013, 2.007, 0.0], [4.013, 6.02, 0.0], [2.007, 6.02, 1.419], [2.007, 10.033, 1.419], [2.007, 2.007, 1.419], [6.02, 6.02, 1.419], [6.02, 10.033, 1.419], [6.02, 2.007, 1.419], [2.007, 8.027, 2.838], [2.007, 12.04, 2.838], [2.007, 4.013, 2.838], [6.02, 8.027, 2.838], [6.02, 12.04, 2.838], [6.02, 4.013, 2.838], [4.013, 4.013, 4.257], [4.013, 8.027, 4.257], [4.013, 0.0, 4.257], [8.027, 4.013, 4.257], [8.027, 8.027, 4.257], [8.027, 0.0, 4.257], [4.053, 6.018, 5.613], [4.019, 10.026, 5.706], [4.004, 2.023, 5.732], [7.988, 6.018, 5.613], [8.021, 10.025, 5.706], [8.036, 2.022, 5.732], [2.007, 5.96, 6.888], [6.021, 6.023, 7.07], [2.007, 10.04, 7.137], [6.02, 10.057, 7.178], [6.02, 2.096, 7.181], [2.007, 1.991, 7.214], [2.007, 7.894, 8.338], [6.021, 0.071, 8.572], [2.007, 4.129, 8.48], [6.021, 7.979, 8.576], [2.006, 11.989, 8.681], [6.021, 4.152, 8.669], [3.911, 7.364, 9.804], [0.104, 7.365, 9.806], [3.916, 4.739, 9.937], [0.1, 4.742, 9.939], [4.063, 11.864, 10.104], [7.977, 11.866, 10.106], [3.353, 9.251, 11.52], [0.671, 9.247, 11.526], [6.026, 1.447, 11.802], [6.025, 9.154, 11.824], [3.284, 1.548, 11.816], [0.742, 1.549, 11.819], [3.392, 4.004, 12.292], [0.632, 4.004, 12.294], [3.342, 6.832, 12.583], [0.684, 6.835, 12.589], [6.026, 3.833, 12.528], [4.714, 11.262, 12.476], [7.337, 11.263, 12.478], [2.012, 11.289, 12.491], [6.027, 6.821, 12.626], [2.013, 5.27, 14.197], [4.689, 5.3, 14.249], [7.364, 5.299, 14.251], [0.676, 9.851, 14.258], [3.348, 9.851, 14.257], [0.665, 0.627, 14.286], [3.36, 0.629, 14.285], [6.027, 0.607, 14.359], [6.026, 9.924, 14.38], [6.026, 7.42, 15.194], [3.35, 7.415, 15.155], [0.676, 7.413, 15.16], [6.028, 3.151, 15.11], [3.348, 3.148, 15.008], [0.678, 3.149, 15.011], [6.026, 5.252, 16.587], [3.343, 5.243, 16.576], [0.684, 5.241, 16.58], [4.671, 1.452, 16.562], [2.015, 1.458, 16.556], [7.383, 1.45, 16.567], [6.026, 11.314, 16.591], [3.342, 11.305, 16.547], [0.685, 11.305, 16.551], [4.675, 9.13, 16.638], [2.013, 9.117, 16.626], [7.376, 9.13, 16.634], [6.028, 3.141, 18.083], [3.353, 3.136, 18.085], [0.674, 3.133, 18.092], [6.027, 7.396, 18.06], [3.355, 7.4, 18.062], [0.671, 7.4, 18.066], [6.028, 9.925, 18.83], [3.348, 9.934, 18.826], [0.677, 9.932, 18.825], [6.026, 0.666, 18.85], [3.35, 0.652, 18.842], [0.674, 0.658, 18.845], [4.684, 5.292, 18.879], [2.014, 5.298, 18.868], [7.369, 5.296, 18.883], [4.694, 11.267, 20.655], [2.009, 11.263, 20.651], [7.364, 11.262, 20.666], [6.027, 3.867, 20.692], [3.351, 3.854, 20.685], [0.676, 3.862, 20.69], [6.031, 6.626, 20.709], [3.35, 6.635, 20.705], [0.675, 6.628, 20.71], [6.026, 1.384, 21.448], [3.351, 1.378, 21.451], [0.679, 1.388, 21.442], [6.024, 9.16, 21.473], [3.352, 9.164, 21.475], [0.68, 9.16, 21.468], [6.035, 11.32, 22.958], [3.352, 11.308, 22.948], [0.667, 11.321, 22.955], [4.703, 7.429, 22.897], [2.002, 7.429, 22.9], [7.366, 7.441, 22.908], [6.036, 5.254, 22.988], [3.353, 5.245, 22.944], [0.667, 5.254, 22.984], [4.708, 3.067, 22.973], [1.996, 3.068, 22.968], [7.364, 3.061, 22.98], [6.028, 9.144, 24.373], [3.352, 9.138, 24.34], [0.676, 9.146, 24.371], [6.029, 1.37, 24.531], [3.35, 1.367, 24.427], [0.672, 1.369, 24.528]]}}, {"contact_face": "(100)", "contact_strains_percent": [6.9, -4.4], "area_angstrom2": 48.3, "formula": "Ga28Ge49V12", "electron_barrier_eV": 0.55, "hole_barrier_eV": 0.1, "interface_energy_J_per_m2": 0.9, "k_mesh": [6, 4, 1], "largest_force_eV_per_angstrom": 0.078, "relaxation_settled": true, "thickest_mixed_layer_angstrom": 0.0, "contact_atoms": 40, "contact_atoms_over_3.6_angstrom_from_the_semiconductors": 24, "structure_from_the_learned_potential": {"lattice_angstrom": [[4.013, 4.013, 0.0], [-8.027, 4.013, 0.0], [-3.077, 2.941, 36.13]], "species": ["V", "V", "Ga", "Ga", "Ga", "Ga", "V", "V", "Ga", "Ga", "Ge", "Ge", "Ge", "Ge", "Ge", "Ge", "Ge", "Ge", "Ge", "Ge", "Ge", "Ge", "Ge", "Ge", "Ge", "Ge", "Ge", "Ge", "Ge", "Ge", "Ge", "Ge", "Ge", "Ge", "Ge", "Ge", "Ge", "Ge", "Ge", "Ge", "Ge", "Ge", "Ge", "Ge", "Ge", "Ge", "Ge", "Ge", "Ge", "Ge", "Ge", "Ge", "Ge", "Ge", "Ge", "Ge", "Ge", "Ge", "Ge", "Ga", "Ga", "V", "V", "Ga", "Ga", "Ga", "Ga", "V", "V", "Ga", "Ga", "Ga", "Ga", "Ga", "Ga", "V", "V", "Ga", "Ga", "Ga", "Ga", "V", "V", "Ga", "Ga", "Ga", "Ga", "Ga", "Ga"], "cartesian_positions_angstrom": [[-2.949, 2.939, -14.242], [-0.859, 5.01, -14.231], [-0.353, 2.432, -13.964], [1.622, 4.454, -13.657], [-3.405, 5.39, -13.382], [-5.398, 3.488, -13.262], [-3.933, 7.982, -13.196], [-5.939, 5.997, -13.011], [-1.655, 3.776, -12.096], [0.037, 5.852, -11.765], [0.033, 1.523, -11.307], [-4.016, 6.632, -11.164], [-2.086, 2.04, -10.084], [-1.891, 6.033, -10.042], [1.998, 2.005, -9.929], [-2.015, 4.029, -8.57], [1.962, 4.052, -8.547], [-5.942, 3.986, -8.526], [4.022, 4.016, -7.154], [-0.025, 4.008, -7.108], [-3.977, 4.025, -7.082], [-4.01, 6.043, -5.684], [0.0, 1.994, -5.691], [0.0, 6.017, -5.679], [-2.007, 2.007, -4.257], [-2.007, 6.02, -4.257], [-6.02, 6.02, -4.257], [-2.007, 4.013, -2.838], [-6.02, 4.013, -2.838], [2.007, 4.013, -2.838], [0.0, 0.0, -1.419], [0.0, 4.013, -1.419], [-4.013, 4.013, -1.419], [0.0, 2.007, 0.0], [0.0, 6.02, 0.0], [-4.013, 6.02, 0.0], [-2.007, 6.02, 1.419], [2.007, 2.007, 1.419], [-2.007, 2.007, 1.419], [-6.02, 4.013, 2.838], [2.007, 4.013, 2.838], [-2.007, 4.013, 2.838], [0.0, 4.013, 4.257], [-4.013, 4.013, 4.257], [-8.027, 4.013, 4.257], [0.004, 6.021, 5.679], [-4.037, 6.017, 5.684], [0.013, 2.007, 5.691], [-2.019, 5.986, 7.079], [-2.001, 2.032, 7.108], [-6.024, 6.013, 7.154], [-5.996, 3.936, 8.525], [1.966, 4.06, 8.548], [-2.02, 4.026, 8.566], [-0.003, 0.002, 9.93], [-4.025, 3.896, 10.036], [-0.036, 4.094, 10.082], [-4.634, 6.01, 11.16], [0.476, 1.97, 11.299], [-3.855, 1.974, 11.76], [-1.774, 3.653, 12.093], [-4.004, 7.937, 13.004], [-5.984, 5.937, 13.19], [-5.506, 3.387, 13.26], [-3.387, 5.408, 13.376], [1.557, 4.397, 13.651], [-0.431, 2.355, 13.959], [-3.016, 2.858, 14.23], [-0.947, 4.94, 14.244], [-4.801, 6.818, 15.334], [-6.879, 4.744, 15.346], [-3.026, 4.948, 15.88], [-5.044, 2.965, 15.851], [-1.229, 3.166, 16.366], [0.792, 5.159, 16.32], [-3.102, 7.045, 17.454], [-5.11, 5.022, 17.46], [2.366, 3.571, 17.703], [0.373, 1.567, 17.741], [-2.647, 4.574, 18.408], [-4.647, 2.568, 18.4], [-0.094, 4.032, 18.673], [-2.098, 2.012, 18.665], [-4.244, 6.176, 19.762], [-6.228, 4.15, 19.807], [-0.031, 1.956, 20.276], [2.004, 3.95, 20.246], [-1.804, 3.791, 20.781], [0.134, 5.73, 20.79]]}, "structure_relaxed_in_r2scan": {"lattice_angstrom": [[4.013, 4.013, 0.0], [-8.027, 4.013, 0.0], [-3.068, 2.891, 36.139]], "species": ["V", "V", "Ga", "Ga", "Ga", "Ga", "V", "V", "Ga", "Ga", "Ge", "Ge", "Ge", "Ge", "Ge", "Ge", "Ge", "Ge", "Ge", "Ge", "Ge", "Ge", "Ge", "Ge", "Ge", "Ge", "Ge", "Ge", "Ge", "Ge", "Ge", "Ge", "Ge", "Ge", "Ge", "Ge", "Ge", "Ge", "Ge", "Ge", "Ge", "Ge", "Ge", "Ge", "Ge", "Ge", "Ge", "Ge", "Ge", "Ge", "Ge", "Ge", "Ge", "Ge", "Ge", "Ge", "Ge", "Ge", "Ge", "Ga", "Ga", "V", "V", "Ga", "Ga", "Ga", "Ga", "V", "V", "Ga", "Ga", "Ga", "Ga", "Ga", "Ga", "V", "V", "Ga", "Ga", "Ga", "Ga", "V", "V", "Ga", "Ga", "Ga", "Ga", "Ga", "Ga"], "cartesian_positions_angstrom": [[-2.935, 2.96, -14.24], [-0.847, 5.041, -14.268], [-0.358, 2.453, -13.979], [1.62, 4.472, -13.629], [-3.418, 5.39, -13.354], [-5.399, 3.487, -13.203], [-3.922, 8.02, -13.158], [-5.971, 6.003, -13.014], [-1.616, 3.809, -12.098], [0.063, 5.865, -11.769], [0.036, 1.578, -11.294], [-4.038, 6.622, -11.163], [-2.095, 1.994, -10.04], [-1.903, 6.036, -10.046], [1.985, 2.01, -9.885], [-2.018, 4.029, -8.563], [1.968, 4.042, -8.494], [-5.957, 3.979, -8.509], [4.027, 4.01, -7.128], [-0.038, 4.004, -7.089], [-3.978, 4.015, -7.078], [-4.009, 6.03, -5.678], [-0.0, 1.992, -5.682], [-0.002, 6.015, -5.673], [-2.007, 2.007, -4.257], [-2.007, 6.02, -4.257], [-6.02, 6.02, -4.257], [-2.007, 4.013, -2.838], [-6.02, 4.013, -2.838], [2.007, 4.013, -2.838], [0.0, 0.0, -1.419], [0.0, 4.013, -1.419], [-4.013, 4.013, -1.419], [0.0, 2.007, 0.0], [0.0, 6.02, 0.0], [-4.013, 6.02, 0.0], [-2.007, 6.02, 1.419], [2.007, 2.007, 1.419], [-2.007, 2.007, 1.419], [-6.02, 4.013, 2.838], [2.007, 4.013, 2.838], [-2.007, 4.013, 2.838], [0.0, 4.013, 4.257], [-4.013, 4.013, 4.257], [-8.027, 4.013, 4.257], [0.008, 6.021, 5.671], [-4.021, 6.015, 5.676], [0.014, 2.006, 5.68], [-2.004, 5.978, 7.076], [-1.995, 2.041, 7.09], [-6.015, 6.001, 7.123], [-5.98, 3.948, 8.503], [1.984, 4.042, 8.49], [-2.012, 4.02, 8.562], [0.003, 0.013, 9.877], [-4.023, 3.901, 10.04], [0.022, 4.092, 10.039], [-4.599, 6.035, 11.161], [0.432, 1.957, 11.292], [-3.846, 1.936, 11.763], [-1.788, 3.614, 12.11], [-3.98, 7.967, 13.013], [-5.999, 5.913, 13.151], [-5.481, 3.374, 13.204], [-3.363, 5.41, 13.347], [1.569, 4.389, 13.626], [-0.43, 2.351, 13.974], [-3.029, 2.837, 14.264], [-0.927, 4.92, 14.248], [-4.81, 6.824, 15.314], [-6.896, 4.749, 15.348], [-3.047, 4.967, 15.868], [-5.07, 2.981, 15.833], [-1.252, 3.169, 16.374], [0.765, 5.17, 16.34], [-3.104, 7.071, 17.466], [-5.14, 5.052, 17.457], [2.357, 3.592, 17.724], [0.338, 1.582, 17.743], [-2.667, 4.594, 18.41], [-4.662, 2.587, 18.393], [-0.101, 4.05, 18.668], [-2.13, 2.037, 18.689], [-4.255, 6.178, 19.76], [-6.253, 4.166, 19.798], [-0.043, 1.977, 20.304], [1.987, 3.962, 20.27], [-1.804, 3.797, 20.787], [0.118, 5.722, 20.82]]}}], "notes_on_the_results": {"notes": ["the search could add or remove atoms at the chemical potentials given, as if from a reservoir, and the interface energy includes what that gained; had the two crystals been their only source, with pure elements left over, the same cells would give 1.08 J/m², or less if those elements reacted in turn"]}, "run_times": ["structure search with the learned potential PET-MAD, 2 runs (89 to 210 atoms): 601 to 1,169 s each on 16 vCPUs (AMD EPYC).", "r²SCAN relaxation in our DFT code (210 atoms): 419 s on 60 vCPUs (AMD EPYC).", "r²SCAN single point in our DFT code (210 atoms): 454 s on 60 vCPUs (AMD EPYC).", "r²SCAN relaxation in our DFT code (89 atoms): 129 s on 16 vCPUs (AMD EPYC).", "r²SCAN single point in our DFT code (89 atoms): 199 s on 16 vCPUs (Intel Xeon)."]}